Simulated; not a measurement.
{"formula": "LaSi", "space_group": "Pnma", "property": "relaxed structure and ground state", "method": {"name": "LAK", "program": "VASP 6.6.1", "in_general": "The crystal is relaxed with density functional theory in VASP, a plane-wave PAW code, using LAK, a meta-GGA functional, with spin. DFT starts from a learned potential's guess (PET-MAD or PET-OMat) where that lies near the starting structure, and from the starting structure too where the guess goes far. A few collinear magnetic orders are tried wherever a moment survives, and the relaxation keeps the starting symmetry unless such an order lowers it. All this is at 0 K, for perfectly ordered crystals, without zero-point energy, spin–orbit coupling, a Hubbard U or long-range dispersion forces. VASP gives the energies, forces and stresses, and our own optimiser moves the atoms and the cell, with the stress corrected for the finite cutoff."}, "structure": {"cell": {"a": 8.532, "b": 4.051, "c": 6.148}, "sites": [["La", "4c", 0.1797, 0.25, 0.1142], ["Si", "4c", 0.0307, 0.25, 0.6106]], "relaxed_in": "LAK", "starting_structure": "a measured one from the Crystallography Open Database", "before_relaxation": {"space_group": "Pnma", "cell": {"a": 8.38, "b": 3.99, "c": 6.02}, "sites": [["La", "4c", 0.1801, 0.25, 0.1136], ["Si", "4c", 0.0303, 0.25, 0.6087]]}}, "values": {"volume_Å3_per_atom": 26.56, "density_g_per_cm3": 5.22, "formation_energy_eV_per_atom": -0.705, "band_gap_eV": 0.0, "magnetic_order": "antiferromagnetic", "net_spin_moment_μB_per_formula_unit": 0.0, "largest_atomic_spin_moment_μB": 0.16}, "measured": ["Measured at an unlisted temperature: a = 8.380 Å, b = 3.990 Å and c = 6.020 Å (Raman and Steinfink, Acta Crystallographica 22, 688, 1967; COD 2310388). The relaxed volume is 5.6% larger. In the measured cell, the relaxed fractional coordinates put every atom within 0.02 Å of its measured place."], "notes_on_the_results": {"notes": ["Relaxed LaSi: space group Pnma, 8 atoms in the primitive cell, 26.56 Å³ per atom, 5.22 g/cm³", "Neighbours: La has 7 Si at 3.19 to 3.35 Å and 8 La (4 at 3.87, 2 at 3.93 and 2 at 4.05 Å). Si has 2 Si at 2.50 Å (109° apart) and 7 La at 3.19 to 3.35 Å.", "Formation energy: −0.705 eV per atom, from double hcp La (space group P6_3/mmc, antiferromagnetic in LAK, unlike the real metal) and Si (space group Fd-3m).", "Magnetism: antiferromagnetic, with no net moment. Spins are opposed in half of the La–La pairs at 3.87 Å and in none at 3.93 Å. The moments within atomic spheres, whose radii are about 0.4 of each atom's shortest bond and so grow with it, are La ±0.16 and ±0.09 μB. DFT often gives a metal weak moments that the real one lacks, so these may not be real.", "This is the lowest state found from 14 collinear starts. On the structure relaxed from parallel spins, rougher runs with fewer k-points give the states these energies in meV per La, by the share of La–La pairs that are opposed: this order (half at 3.87 Å), −7.0; parallel (0.1 μB on La), −3.3; parallel, 0; no moments, +15.2. With each relaxed and with the full k-points, this state lies 8.0 meV per La below the state that is the list's zero.", "Band gap (LAK): none, so it is a metal. The density of states at the Fermi level, averaged over about 0.1 eV, is 0.71 per eV per atom."]}, "run_times": {"this_calculation": ["VASP, LAK single point, 12 runs (8 atoms, light settings): from 1.9 min (120 k-points) to 8.0 min (120 k-points, spin-polarised) on 4 vCPUs (AMD EPYC), summing to 64 min.", "VASP, LAK single point, 12 runs (spin-polarised): from 4.3 min (8 atoms, 240 k-points) to 16 min (16 atoms, 75 k-points, light settings) on 16 vCPUs (AMD EPYC), summing to 1.7 h.", "The learned potential PET-OMat, finite-difference Hessian to precondition DFT's relaxation, 5 runs: from 10 s to 13 s (both of those: 8 atoms) on 4 vCPUs (AMD EPYC), summing to 58 s.", "VASP, LAK relaxation, 4 runs (8 atoms, spin-polarised): from 4.2 min (96 k-points, 4 steps) to 9.2 min (96 k-points, 3 steps) on 16 vCPUs (AMD EPYC), summing to 27 min.", "VASP, LAK relaxation (16 atoms, 120 k-points, spin-polarised, 4 steps): 20 min on 32 vCPUs (AMD EPYC).", "VASP, LAK single point with band energies (16 atoms, 120 k-points, bands at 116 k-points, spin-polarised): 24 min on 32 vCPUs (AMD EPYC).", "Together these used 62 vCPU-hours."]}}